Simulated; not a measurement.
{"formula": "Ni3CuBe2", "space_group": "P4/mmm", "property": "electric field gradients and quadrupole couplings", "method": {"name": "r²SCAN", "program": "our DFT code", "known_error": "In our tests on 74 crystals, 83 quadrupole couplings of various elements lay typically 10% from the measured ones, and within 25% four times in five, though small ones can be far off."}, "notes": ["The gradients are for atoms at rest. Vzz is the tensor's principal value of largest size. A coupling is the size of eQVzz/h, for the isotope's tabulated quadrupole moment Q (Stone, IAEA, INDC(NDS)-0833, 2021). A site's number counts its element's sites in the structure's order."], "caution": "Some of these results are doubtful; see the notes after them.", "structure": {"cell": {"a": 2.567, "c": 8.555}, "sites": [["Ni", "1a", 0, 0, 0], ["Ni", "2g", 0, 0, 0.3026], ["Cu", "1d", 0.5, 0.5, 0.5], ["Be", "2h", 0.5, 0.5, 0.1548]], "relaxed_in": "r²SCAN", "starting_structure": "a calculated one from the Alexandria database"}, "values": {"sites": {"Ni1": {"Vzz_1e21_V_per_m2": -0.12, "asymmetry": 0.0, "isotope": "61Ni", "quadrupole_coupling_size_MHz": 0.463, "highest_NQR_line_MHz": 0.231}, "Ni2": {"Vzz_1e21_V_per_m2": 1.58, "asymmetry": 0.0, "isotope": "61Ni", "quadrupole_coupling_size_MHz": 6.2, "highest_NQR_line_MHz": 3.1}, "Cu": {"Vzz_1e21_V_per_m2": 0.36, "asymmetry": 0.0, "Vzz_axis": "along c", "isotope": "63Cu", "quadrupole_coupling_size_MHz": 1.92, "highest_NQR_line_MHz": 0.959}, "Be": {"Vzz_1e21_V_per_m2": 0.0}}}, "ground_state": {"method": "r²SCAN", "program": "our DFT code", "energy_above_hull_meV_per_atom": 10, "magnetic_order": "none"}, "repeats": [{"of": "a calculation of field gradients", "report": ["Electric field gradients at Cu, by VASP in r²SCAN, for the crystal at rest. Vzz is the tensor's principal value of largest size, in 10²¹ V/m², and η its asymmetry. C_Q is the size of eQVzz/h, for ⁶³Cu, which has spin 3/2 and Q = −220 mb. Every atom is held where it was in our DFT code's calculation of the field gradients.", "Cu: Vzz = +0.35 along c and η = 0, so ⁶³Cu has C_Q = 1.88 MHz and its NQR line at 0.941 MHz.", "Vzz at other sites: Ni1 −0.06, Ni2 +1.69, Be under 0.005 in size.", "In our tests in r²SCAN, gradients of under 10²¹ V/m² differed between the two codes by 0.09 × 10²¹ or more at one site in ten.", "The number of sites follows from the structure, which the repeat holds, so it isn't checked."]}], "notes_on_the_results": {"notes": ["By Löwdin's projections, Cu's d orbitals hold 9.74 electrons, and dxy + dx²−y² − (dxz + dyz)/2 − dz² is +0.03, with z along the axis of Vzz. These counts move charge from anions to cations, so they compare only between sites with like neighbours, and to about 0.03 electron. A positive imbalance makes Vzz more positive, but uneven p orbitals, which aren't counted, often outweigh it.", "At Be, Vzz is under 0.005 in size, and is counted as zero.", "The gradient at Ni1 and Ni2 is less sure than the known error says. In our repeats of gradients over 0.3 × 10²¹ V/m² that passed our other checks, our DFT code's and VASP's sizes differed by over a quarter at 17 of 48 sites of Ni and 12 of 44 of Ir, against 4% of all others.", "At Ni1 and Ni2, a coarser mesh of k-points may change the gradient by up to a quarter, or by 0.04 × 10²¹ V/m² where it is small."]}, "run_times": {"this_property": ["Our DFT code, r²SCAN single point with electric field gradients (6 atoms, 6,912 k-points): 14 s on 16 vCPUs (Intel Xeon).", "Our DFT code, r²SCAN single point with electric field gradients (6 atoms, 3,240 k-points): 28 s on 4 vCPUs (Intel Xeon).", "Our DFT code, r²SCAN single point (6 atoms, 1,536 k-points): 22 s on 4 vCPUs (Intel Xeon).", "Together these used 7.1 vCPU-minutes."]}}